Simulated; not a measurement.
{"capacitor": "A film of tetragonal (P4mm) PbTiO₃ (001), 17 cation planes thick, ending in TiO₂, at the polar bulk's lattice, between Pt(001) electrodes", "model": "It's a periodic stack at 0 K, which starts as one domain with abrupt, coherent interfaces, though the search may move their outermost anions. One slab of the electrode joins the film's top to the next image's bottom, which shorts the capacitor. The cell's area is 15.0 Å², each plane has 1 of the film's cations, and the electrodes are strained onto it. All but three planes at each face of the film move sideways as one, so in its middle the octahedra can't tilt, nor the film polarise in its plane. Each electrode is centred on the fourfold axis of a simple perovskite's cell, and the stack is held to whatever symmetry it has.", "method": "Plane-wave PAW DFT in VASP 6.6.1 at 520 eV, with 6 irreducible k-points, Gaussian smearing of 0.15 eV and no spin. For each face the learned potential PET-MAD proposed structures, from the registries that keep a simple perovskite's fourfold axis, at one orientation of the electrode. The whole stack's atoms and its third cell vector were then relaxed in r²SCAN+rVV10, with PET-MAD proposing the steps. Every other method is a single point on that structure. A barrier is the distance from the Fermi level to the film's band edge, extrapolated to its outermost cations along the straight line of the electrostatic potential at its middle's atoms, whose slope is the field. In a polar (001) fluorite that line is fitted with a tail from each face, which falls to 31% a plane, so its field is the one that the middle would have without the faces' distortions. r²SCAN+rVV10's edges are those of a crystal that repeats the film's middle, on a Γ-centred mesh and without spin–orbit coupling. Each other method's edges are those, moved by its difference from r²SCAN+rVV10 in the bulk. r²SCAN+rVV10, PBEsol, LDA and RPBE, whose gaps are too small, are each self-consistent in the whole stack, as is TASK, whose gap is wider. The values with HSE06's edges keep r²SCAN+rVV10's potential and Fermi level in the stack. HSE06's shift of the bulk's edges is calculated with the PAW file Pb_d, and everything else with Pb_d_GW. The polarisation is the Berry phase of the crystal that repeats the middle, and the displacement field adds the electrons' response to the film's field, by PBEsol's optical permittivity. A layer's offset is null where it lacks a fifth or more of the bulk's anions. A contact is a pair within 1.2 times the sum of its covalent radii, and isn't a bond where anions lie between two metals.", "known_errors": "These ideal interfaces miss our marks against measured ones, which are rough, oxidised and full of defects. Our 52 barriers with HSE06's edges are a mean of 0.6 eV (28%) off, counting three that we couldn't calculate as wholly wrong, and their changes between electrodes 0.47 eV (94%), with 71% of signs right. In GaN the Fermi level always came out too near the valence band, by up to 1.2 eV. In our own tests, HSE06 in the whole stack differed from its edges alone by a mean of 0.15 eV, and by up to 0.7 (25%). An electrode twice as thick moved two stacks' barriers by up to 0.07 eV (3%), and Quantum ESPRESSO matched VASP's PBEsol barriers to a mean of 0.01 eV (under 1%). The barriers' changes on switching also miss our mark. Eight are a mean of 0.7 eV (130%) from measured ones, which is worse than guessing no change. SrRuO₃'s screening length on BaTiO₃ is 2.1 and 3.4 times two measured ones. An electrode twice as thick moved two stacks' changes by 0.05 eV (14 and 10%). Faces of nearly the same energy can have very different barriers, and the search can miss a lower one. Between HfO₂, Hf₀.₅Zr₀.₅O₂ and ZrO₂ on one electrode, beyond the usual shift between those films, 30% of the barriers differed by over 0.25 eV (14% of their mean), and the worst by 2.5 eV, which can reverse the change on switching. So such a difference may come from the face that was found, and not from the film or electrode.", "numerical_checks": "The relaxation took 7 DFT points, and left a largest force of 0.019 eV/Å. A single point with spin ended with no moment over 0.05 µB. A finer k-mesh moves PBEsol's barriers by up to 0.019 eV (1.1% of its gap), and the voltage across the film from -0.480 to -0.496 V (by 3%).", "doubts": ["Some of these results are doubtful; see the notes after them."], "the_film's_bulk": {"lattice": "stress-free", "atoms_in_its_cell": 5, "that_cell's_r²SCAN+rVV10_edges_A": [3.879, 3.879, 4.179], "angles_deg": [90.0, 90.0, 90.0], "gaps_eV": {"r²SCAN+rVV10": 2.04, "PBEsol": 1.7, "LDA": 1.64, "RPBE": 1.78, "TASK": 2.55, "HSE06": 2.94}, "the_polar_phase's_r²SCAN+rVV10_polarisation_across_the_film_uC_per_cm2": 91.8, "its_PBEsol_optical_permittivity": 6.77}, "the_electrodes": {"crystal": "fcc Pt", "face": "Pt(001)", "r²SCAN+rVV10_bulk_a_b_c_A": [3.935, 3.935, 3.935], "principal_strains_to_fit_the_film_percent": [-1.4, -1.4], "atomic_planes": 5, "atoms_in_its_first_plane": {"Pt": 2}}, "on_switching": {"about": "The downward state is the upward one inverted. Each electrode keeps one registry in both polarities, but its bonding can change. The effective screening length is ε₀ times the barrier's change over the displacement field's, and is negative where that bonding outweighs the imperfect screening.", "either_electrode": {"electron_barrier_with_the_polarisation_pointing_away_less_towards_it_eV": {"r²SCAN+rVV10": 0.49, "PBEsol": 0.48, "LDA": 0.48, "RPBE": 0.48, "TASK": 0.56, "the_methods_agree_in_sign": "yes", "PBEsol_on_a_finer_k-mesh": 0.5}, "r²SCAN+rVV10_effective_screening_length_A": 0.025}}, "polarised_upwards": {"outcome": "It stays polar, with 93% of the bulk's polarisation across its middle.", "between_the_outermost_cation_planes_A": 33.11, "barriers_at_the_bottom_and_top_eV": {"HSE06's edges on r²SCAN+rVV10's line-up": {"for_electrons": [1.35, 0.86], "for_holes": [1.57, 2.06]}, "r²SCAN+rVV10": {"for_electrons": [0.82, 0.33], "for_holes": [1.2, 1.69]}, "PBEsol": {"for_electrons": [0.64, 0.16], "for_holes": [1.04, 1.52]}, "LDA": {"for_electrons": [0.59, 0.11], "for_holes": [1.02, 1.51]}, "RPBE": {"for_electrons": [0.68, 0.2], "for_holes": [1.08, 1.56]}, "TASK": {"for_electrons": [1.04, 0.48], "for_holes": [1.49, 2.05]}, "PBEsol_on_a_finer_k-mesh": {"for_electrons": [0.66, 0.16], "for_holes": [1.02, 1.51]}}, "upward_field_in_the_film_MV_per_cm": {"r²SCAN+rVV10": -1.5, "PBEsol": -1.4, "LDA": -1.5, "RPBE": -1.5, "TASK": -1.7}, "r²SCAN+rVV10_in_the_middle": {"upward_polarisation_of_its_structure_at_no_field_uC_per_cm2": 85.7, "upward_displacement_field_uC_per_cm2": 84.9, "strain_across_the_film_percent": -0.9}, "r²SCAN+rVV10_cation_planes_from_the_bottom": {"height_A": [0.0, 2.19, 4.14, 6.34, 8.29, 10.49, 12.43, 14.64, 16.57, 18.78, 20.71, 22.92, 24.86, 27.06, 29.0, 31.17, 33.11], "cations'_offset_above_their_layer's_anions_A": [0.27, 0.41, 0.32, 0.43, 0.32, 0.43, 0.32, 0.43, 0.32, 0.43, 0.32, 0.42, 0.32, 0.42, 0.32, 0.38, 0.4], "that_offset_in_the_bulk_A": [0.34, 0.47, 0.34, 0.47, 0.34, 0.47, 0.34, 0.47, 0.34, 0.47, 0.34, 0.47, 0.34, 0.47, 0.34, 0.47, 0.34], "states_at_the_Fermi_level_per_eV_and_cation": [0.054, 0.0044, 0.0018, 8.4e-05, 4.2e-05, 3.4e-06, 2.8e-06, 1.4e-07, 3.4e-06, 8.8e-07, 5.1e-05, 1.4e-05, 0.00093, 0.00074, 0.024, 0.045, 0.26], "cations'_mean_Bader_charge_e": [2.23, 1.44, 2.29, 1.43, 2.29, 1.43, 2.29, 1.43, 2.29, 1.43, 2.29, 1.43, 2.29, 1.43, 2.29, 1.43, 2.12]}, "r²SCAN+rVV10_interfaces": {"bottom": {"outermost_cations_to_the_electrode's_first_plane_A": 2.35, "that_plane's_buckling_A": 0.0, "outermost_non-metals'_heights_beyond_those_cations_A": {"O": [0.27, 0.27]}, "contacts_from_the_film_to_the_electrode": [{"pair": "O–Pt", "per_nm2": 13.3, "shortest_and_mean_A": [2.07, 2.07]}, {"pair": "Ti–Pt", "per_nm2": 26.6, "shortest_and_mean_A": [3.04, 3.04]}], "Bader_charge_of_the_electrode's_nearer_half_e_per_nm2": 1.54, "outermost_non-metals'_mean_Bader_charges_e": {"O": -1.1}, "search": "Of 4 structures relaxed on PET-MAD, no other was distinct and low enough to try in DFT."}, "top": {"outermost_cations_to_the_electrode's_first_plane_A": 2.05, "that_plane's_buckling_A": 0.0, "outermost_non-metals'_heights_beyond_those_cations_A": {"O": [-0.4, -0.4]}, "contacts_from_the_film_to_the_electrode": [{"pair": "Ti–Pt", "per_nm2": 26.6, "shortest_and_mean_A": [2.82, 2.82]}], "Bader_charge_of_the_electrode's_nearer_half_e_per_nm2": -2.0, "outermost_non-metals'_mean_Bader_charges_e": {"O": -1.18}, "search": "Of 4 structures relaxed on PET-MAD, no other was distinct and low enough to try in DFT."}}, "r²SCAN+rVV10_structure": {"formula": "Ti9O26Pb8Pt10", "cell_A": [[3.879, 0.0, 0.0], [0.0, 3.879, 0.0], [0.0, 0.0, 45.631]], "atoms_x_y_z_A": "Pt 0.00 0.00 -4.41; Pt 1.94 1.94 -4.39; Pt 1.94 0.00 -2.35; Pt 0.00 1.94 -2.35; O 1.94 0.00 -0.27; O 0.00 1.94 -0.27; Ti 1.94 1.94 0.00; O 1.94 1.94 1.78; Pb 0.00 0.00 2.19; O 1.94 0.00 3.82; O 0.00 1.94 3.82; Ti 1.94 1.94 4.14; O 1.94 1.94 5.92; Pb 0.00 0.00 6.34; O 1.94 0.00 7.97; O 0.00 1.94 7.97; Ti 1.94 1.94 8.29; O 1.94 1.94 10.06; Pb 0.00 0.00 10.49; O 1.94 0.00 12.11; O 0.00 1.94 12.11; Ti 1.94 1.94 12.43; O 1.94 1.94 14.21; Pb 0.00 0.00 14.64; O 1.94 0.00 16.26; O 0.00 1.94 16.26; Ti 1.94 1.94 16.57; O 1.94 1.94 18.35; Pb 0.00 0.00 18.78; O 1.94 0.00 20.40; O 0.00 1.94 20.40; Ti 1.94 1.94 20.71; O 1.94 1.94 22.49; Pb 0.00 0.00 22.92; O 1.94 0.00 24.54; O 0.00 1.94 24.54; Ti 1.94 1.94 24.86; O 1.94 1.94 26.64; Pb 0.00 0.00 27.06; O 1.94 0.00 28.68; O 0.00 1.94 28.68; Ti 1.94 1.94 29.00; O 1.94 1.94 30.78; Pb 0.00 0.00 31.17; O 1.94 0.00 32.72; O 0.00 1.94 32.72; Ti 1.94 1.94 33.11; Pt 1.94 0.00 35.16; Pt 0.00 1.94 35.16; Pt 1.94 1.94 37.19; Pt 0.00 0.00 37.22; Pt 1.94 0.00 39.22; Pt 0.00 1.94 39.22"}}, "notes_on_the_results": {"doubts": ["In this stack, in PBEsol, LDA and RPBE a band edge at a face is within 0.3 eV of the Fermi level or past it, which may pin those methods there."]}, "run_times": ["r²SCAN+rVV10 relaxation of the film's bulk crystal in VASP (5 atoms): 538 s on 32 vCPUs (AMD EPYC).", "r²SCAN+rVV10, PBEsol, LDA, RPBE, TASK band edges of the film's bulk crystal in VASP (5 atoms): 48 s on 32 vCPUs (AMD EPYC).", "r²SCAN+rVV10, HSE06 band edges of the film's bulk crystal in VASP (5 atoms): 689 s on 32 vCPUs (AMD EPYC).", "r²SCAN+rVV10 Berry phases and PBEsol optical permittivity of the film's bulk crystal in VASP (5 atoms): 880 s on 32 vCPUs (AMD EPYC).", "r²SCAN+rVV10 relaxation of an electrode's bulk crystal in VASP (4 atoms): 309 s on 16 vCPUs (AMD EPYC).", "search for an interface's structure with the learned potential PET-MAD, 2 runs (28 atoms): 38 to 39 s each on 8 vCPUs (Intel Xeon).", "first relaxation of a capacitor with the learned potential PET-MAD (53 atoms): 21 s on 8 vCPUs (Intel Xeon).", "r²SCAN+rVV10 relaxation of a capacitor in VASP, with steps from PET-MAD (53 atoms): 1,814 s on 32 vCPUs (AMD EPYC).", "r²SCAN+rVV10 single point of a capacitor in VASP, with Bader charges by critic2 (53 atoms): 343 s on 32 vCPUs (Intel Xeon).", "PBEsol, LDA, RPBE single points of a capacitor in VASP (53 atoms): 365 s on 32 vCPUs (AMD EPYC).", "PBEsol single point of a capacitor in VASP (53 atoms): 438 s on 32 vCPUs (AMD EPYC).", "r²SCAN+rVV10 single point of a capacitor with spin in VASP (53 atoms): 1,348 s on 32 vCPUs (AMD EPYC).", "TASK single point of a capacitor in VASP (53 atoms): 406 s on 32 vCPUs (AMD EPYC).", "r²SCAN+rVV10 band edges and Berry phase of a crystal that repeats the film's middle in VASP (5 atoms): 143 s on 32 vCPUs (AMD EPYC)."]}